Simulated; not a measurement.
{"compound": "Ca(C9H19N4)2", "formula": "C18H38CaN8", "g_per_mol": 406.6, "ligands_with_charges_guessed_from_their_bond_lengths": {"C9H19N4": "CC(=CC(C)=NN(C)C)[N-]N(C)C, bound by 2 N"}, "crystal": "The start is a measured structure (at 100 K, Sedai et al., 2009, doi:10.1021/om8006739; COD 4068300). As it's used here, it's in P2_1/c and is made of molecules, with 4 C18H38CaN8 in a primitive cell.", "method": "Plane-wave PAW DFT in VASP 6.6.1, at 520 eV, without spin–orbit coupling. rev-vdW-DF2 relaxed the crystal, with its cell and in its starting symmetry unless a mode at Γ proved clearly unstable, and the free molecule. r²SCAN-D4, r²SCAN+rVV10 and, in all but the dearest crystals, PBE0-D4 are single points on those structures. The compound is taken to stay this crystal and to evaporate whole: melting, other crystal forms, the loss of a ligand and decomposition weren't calculated, so a value doesn't show that it can be sublimed. Each molecule is in a cube that keeps it over 9 Å from its images, with a dipole correction. The crystal's k-mesh is 2×1×1 for its energies, in a primitive cell of 8.4×15.6×17.5 Å, and repeats over at least 10.5 Å for its relaxation. PBE0's exact exchange is cut off at 7 Å in both phases. No larger or smaller molecule was tried in the vapour. Its vibrations weren't calculated, so it has no vapour pressure, and the crystal's stability is untested.", "known_errors": ["In a check against measurements, rev-vdW-DF2 met our marks for enthalpies and temperatures, but missed our mark for changes between like compounds. They're mostly halides, carbonyls, cyclopentadienyls and β-diketonates, with no amide or alkoxide. Some vibrations, single points and gases' shapes were redone after its first scores.", "On 69 measured crystals the enthalpy's mean error was 13% in rev-vdW-DF2, 13% in r²SCAN-D4, 19% in r²SCAN+rVV10 and 11% in PBE0-D4, with biases of +8%, +3%, +17% and +3%. Part of that is the measurements', as two of one compound differ by 13% on average, in the 39 that have several. In rev-vdW-DF2 the change between 92 like pairs was off by 14 kJ/mol (81% of its mean size), with the right sign in 40 of the 53 changes of 10 kJ/mol or more.", "On 29, the kelvins at which a measured pressure is reached were off by 8%, 12%, 8% and 12%, in that order of methods, and the pressures by a mean 1.0, 1.6, 1.0 and 1.7 powers of ten. For the 16 metal-organics, hypothetical packings included, log10 of the calculated pressure over the measured one averaged +1.2, +1.9, +0.1 and +2.4, and 9 M(acac)3's entropies of sublimation were 12 to 20% too high, which r²SCAN+rVV10's high enthalpies offset.", "Hypothetical packings were off by 24% in 25 enthalpies and 15% in 6 temperatures, in rev-vdW-DF2. The worst temperature, ZrBr4's, was off by -44%.", "A second DFT program, our DFT code, repeated 44 early crystals' static energies on the same structures. It differed by a mean 1.5% in r²SCAN+rVV10, but was always lower in rev-vdW-DF2: by 4 to 7% for compounds with carbon, and by up to 18% for halides.", "In small crystals, 680 eV (six tested) or finer grids (five) moved the static energies by 0.6% at most. Another 3 Å on the least vacuum and the mesh's least repeat (eleven) moved them by up to 0.3%, or 2% in SbI3. A larger cell for the vibrations moved six crystals' entropies by up to 1.6%, and their lowest optical modes by up to 7%, but in 39 whose first cell had forces of over 0.04 eV/Å it moved the entropy by up to 6%, and in 17 of those a low mode by 10 to 58%. ", "For a random 30 early molecules of over 35 atoms, a longer search of the gas's shapes, from another seed, gained at most 0.6 kJ/mol (0.3% of the static energy). "], "spin": {"net_unpaired_electrons": "0", "about": "No other spin of the crystal's own molecule was calculated."}, "sublimation": [{"change": "Ca(C9H19N4)2, crystal → Ca(C9H19N4)2, gas", "static_energy_kJ_per_mol": {"rev-vdW-DF2": 145.3, "r²SCAN-D4": 132.1, "r²SCAN+rVV10": 152.3, "PBE0-D4": 121.4, "range": "30.9 kJ/mol, 22% of their mean size"}, "enthalpy_at_298_K_kJ_per_mol_guessed_as_2RT_less": {"rev-vdW-DF2": 140.3, "r²SCAN-D4": 127.1, "r²SCAN+rVV10": 147.4, "PBE0-D4": 116.5, "range": "30.9 kJ/mol, 23% of their mean size"}}], "parts_of_the_first_static_energy_kJ_per_mol": {"parting_the_rigid_molecules_in_rev-vdW-DF2": 159.0, "their_relaxing_in_the_gas_in_rev-vdW-DF2": -13.7, "the_D4_term_of_r²SCAN-D4": 91.0, "the_D4_term_of_PBE0-D4": 143.6}, "in_rev-vdW-DF2": {"mean_bonds_Å": {"measured": {"Ca–N": 2.361}, "relaxed_crystal": {"Ca–N": 2.364}, "gas": {"Ca–N": 2.356}}, "crystal": {"density_g_per_cm3": 1.178, "short_contacts_between_molecules_Å": {"H···H": 2.13, "C···H": 2.76, "C···C": 3.48}, "space_group": "P2_1/c", "hall_symbol": "-P 2ybc", "cell_Å_and_degrees": [17.536, 8.445, 15.623, 90.0, 97.816, 90.0], "fractional_sites": "Ca 0.7571 0.0208 0.4874; N 0.6709 0.2393 0.3187; N 0.6348 0.8269 0.5997; N 0.8267 0.3035 0.6341; N 0.8843 0.8103 0.3876; N 0.6692 0.0910 0.3647; N 0.6494 0.8711 0.5142; N 0.8404 0.1491 0.5989; N 0.8714 0.8870 0.4678; C 0.5971 0.8452 0.3630; C 0.9284 0.9247 0.6171; C 0.6205 0.9848 0.3239; C 0.6020 0.8013 0.4511; C 0.8972 0.0673 0.6450; C 0.9245 0.8526 0.5346; C 0.5847 0.0134 0.2316; C 0.5480 0.6719 0.4722; C 0.9357 0.1291 0.7310; C 0.9888 0.7381 0.5242; C 0.6162 0.3485 0.3499; C 0.7485 0.3029 0.3333; C 0.7069 0.8316 0.6581; C 0.5786 0.9358 0.6285; C 0.8766 0.4206 0.6008; C 0.7462 0.3438 0.6086; C 0.8658 0.9229 0.3172; C 0.8343 0.6720 0.3734; H 0.5593 0.7694 0.3192; H 0.9722 0.8731 0.6652; H 0.5336 0.0903 0.2295; H 0.6249 0.0752 0.1950; H 0.5665 0.9011 0.1996; H 0.5765 0.5931 0.5228; H 0.5267 0.6038 0.4140; H 0.4973 0.7222 0.4974; H 0.9831 0.2102 0.7208; H 0.9613 0.0309 0.7714; H 0.8950 0.1956 0.7648; H 0.9688 0.6313 0.4876; H 0.0193 0.7033 0.5876; H 0.0303 0.7974 0.4878; H 0.5574 0.3012 0.3351; H 0.6190 0.4636 0.3173; H 0.6286 0.3676 0.4209; H 0.7699 0.3240 0.4032; H 0.7493 0.4178 0.3003; H 0.7881 0.2227 0.3059; H 0.7326 0.9528 0.6653; H 0.7491 0.7515 0.6345; H 0.6966 0.7911 0.7226; H 0.5675 0.9003 0.6935; H 0.5240 0.9311 0.5847; H 0.5992 0.0608 0.6317; H 0.9374 0.3952 0.6243; H 0.8626 0.5396 0.6230; H 0.8693 0.4205 0.5290; H 0.7300 0.3498 0.5369; H 0.7346 0.4613 0.6345; H 0.7091 0.2570 0.6357; H 0.8042 0.9604 0.3085; H 0.8774 0.8663 0.2567; H 0.9028 0.0280 0.3290; H 0.8495 0.5846 0.4251; H 0.8425 0.6176 0.3111; H 0.7720 0.7022 0.3717"}, "gas": {"Ca(C9H19N4)2": {"search": "The learned potential OrbMol-v2 relaxed 48 shaken starts, with any groups turned, and no other isomer tried. DFT relaxed the shape that it has in the crystal's start, and the potential's lowest. The second ended lower, by 3.4 kJ/mol.", "ligand_atoms_at_bonding_distance": "Ca has 4 N", "dipole_D": 1.8, "structure_Å": "Ca 0.165 -0.031 -0.091; N 0.958 0.611 -3.304; N -0.510 2.394 2.093; N 3.023 -1.351 1.113; N -2.641 -1.808 -0.359; N 0.255 1.130 -2.151; N -0.524 2.074 0.684; N 1.582 -1.472 1.140; N -1.400 -1.716 0.375; C -1.282 2.892 -1.476; C -0.225 -2.611 2.305; C -0.577 2.139 -2.442; C -1.226 2.933 -0.062; C 1.129 -2.242 2.139; C -1.372 -2.450 1.492; C -0.820 2.525 -3.886; C -2.031 4.030 0.601; C 2.089 -2.761 3.187; C -2.621 -3.165 1.960; C 2.228 1.312 -3.477; C 1.174 -0.812 -3.109; C -0.424 1.152 2.850; C 0.627 3.258 2.396; C 3.600 -2.396 0.270; C 3.366 -0.033 0.610; C -2.567 -2.898 -1.328; C -2.875 -0.538 -1.034; H -1.958 3.631 -1.906; H -0.411 -3.190 3.210; H 0.034 3.081 -4.306; H -0.942 1.628 -4.509; H -1.707 3.166 -3.965; H -2.528 3.649 1.504; H -2.771 4.437 -0.100; H -1.386 4.863 0.927; H 2.704 -3.591 2.800; H 1.537 -3.134 4.059; H 2.791 -1.972 3.491; H -2.802 -4.084 1.378; H -3.505 -2.527 1.816; H -2.524 -3.452 3.014; H 2.046 2.387 -3.613; H 2.734 0.925 -4.376; H 2.903 1.184 -2.602; H 1.804 -1.044 -2.213; H 1.696 -1.227 -3.984; H 0.207 -1.327 -3.006; H 0.527 0.593 2.671; H -1.272 0.499 2.595; H -0.473 1.379 3.925; H 1.600 2.768 2.159; H 0.612 3.512 3.467; H 0.562 4.187 1.814; H 3.323 -3.386 0.658; H 4.698 -2.308 0.286; H 3.250 -2.328 -0.784; H 3.005 0.149 -0.433; H 4.460 0.082 0.596; H 2.945 0.740 1.272; H -1.755 -2.739 -2.074; H -3.527 -2.970 -1.863; H -2.379 -3.849 -0.814; H -2.905 0.278 -0.297; H -3.848 -0.575 -1.547; H -2.102 -0.300 -1.804"}}}, "run_times": ["r²SCAN single point on a molecule, to choose its spin, in VASP (65 atoms): 105 s on 16 vCPUs (AMD EPYC).", "rev-vdW-DF2 relaxation of a crystal and its cell in VASP (260 atoms): 2,063 s on 32 vCPUs (AMD EPYC).", "single points on a crystal, up to r²SCAN+rVV10, in VASP (260 atoms): 723 s on 32 vCPUs (AMD EPYC).", "single points on a crystal, up to PBE0, in VASP (260 atoms): 4,051 s on 32 vCPUs (AMD EPYC).", "rev-vdW-DF2 single point on a molecule in its crystal's shape, in VASP (65 atoms): 243 s on 16 vCPUs (AMD EPYC).", "a search of a molecule's shapes, with the learned potential OrbMol-v2 (65 atoms): 290 s on 8 vCPUs (AMD EPYC).", "rev-vdW-DF2 relaxation of a molecule in VASP, 2 runs (65 atoms): 1,477 to 1,609 s each on 16 vCPUs (AMD EPYC).", "single points on a molecule, up to r²SCAN+rVV10, in VASP (65 atoms): 462 s on 16 vCPUs (AMD EPYC).", "single points on a molecule, up to PBE0, in VASP (65 atoms): 1,242 s on 16 vCPUs (Intel Xeon)."]}